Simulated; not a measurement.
{"formula": "TaMnIrAl", "space_group": "F-43m", "property": "relaxed structure and formation energy", "method": {"name": "r²SCAN", "program": "dft", "known_error": "On alloys and other crystals with few anions or none in our tests, it missed measured formation enthalpies by 0.05 eV per atom and volumes by 1.5% on average. Its competing phases and elements may have used one too. Put on one zero, their energies agreed within 0.13 meV per atom in nine of ten, but about one magnetic run in fifty ended in another state."}, "notes": ["A learned potential took the relaxation's first steps, and DFT finished it. No distortion of lower symmetry was looked for, except any that an order of spins or orbitals brings, so the crystal may be unstable against one.", "The values with spin–orbit coupling rest on a further run, with no atom moved. All the others leave it out.", "The hull is built from a list of measured and predicted phases of these elements, in the same method. Most of those were relaxed by a learned potential and then loosely by DFT, which in a few left the potential's cell as it was.", "In our tests the cohesive energies of 22 transition metals missed by 0.4 eV per atom on average, and a compound carries its elements' errors in proportion.", "Our list of phases has no other structure of this formula, so none was compared.", "In an intermetallic compound, boride, carbide or silicide of a transition metal, the gap in r²SCAN can be too wide as well as too narrow."], "caution": "Some of these results are doubtful; see the notes after them.", "structure": {"cell": {"a": 6.078}, "sites": [["Ta", "4a", 0, 0, 0], ["Mn", "4c", 0.25, 0.25, 0.25], ["Ir", "4d", 0.75, 0.75, 0.75], ["Al", "4b", 0.5, 0.5, 0.5]], "relaxed_in": "r²SCAN", "before_relaxation": {"source": "a calculated one from the Open Quantum Materials Database", "space_group": "F-43m", "cell": {"a": 6.111}, "sites": [["Ta", "4a", 0, 0, 0], ["Mn", "4c", 0.25, 0.25, 0.25], ["Ir", "4d", 0.75, 0.75, 0.75], ["Al", "4b", 0.5, 0.5, 0.5]]}}, "values": {"formation_energy_eV_per_atom": -0.613, "energy_above_hull_meV_per_atom": 0, "cohesive_energy_eV_per_atom": 6.09, "band_gap_eV": 0.28, "gap_is_direct": false, "least_direct_gap_eV": 0.67, "density_g_per_cm3": 13.46, "volume_Å3_per_atom": 14.03, "magnetic_order": "none", "formation_energy_with_spin_orbit_eV_per_atom": -0.619, "band_gap_with_spin_orbit_eV": 0.27, "least_direct_gap_with_spin_orbit_eV": 0.6, "dimensions_of_bonding": 3, "is_polar": false, "nearest_neighbours_Å": {"Mn–Al": 2.63, "Ta–Ir": 2.63, "Ta–Mn": 2.63}, "neighbours": {"Ta": "4 Mn at 2.63 Å, 4 Ir at 2.63 Å and 6 Al at 3.04 Å", "Mn": "4 Ta at 2.63 Å, 4 Al at 2.63 Å and 6 Ir at 3.04 Å", "Ir": "4 Ta at 2.63 Å, 4 Al at 2.63 Å and 6 Mn at 3.04 Å", "Al": "4 Mn at 2.63 Å, 4 Ir at 2.63 Å and 6 Ta at 3.04 Å"}, "lowest_mixture_of_other_formulas": [{"formula": "MnIr2Al4", "space_group": "R-3m", "share_of_atoms": 0.438, "formation_energy_eV_per_atom": -0.848, "structure_is_from": "Alexandria"}, {"formula": "Ta3Ir", "space_group": "Pm-3n", "share_of_atoms": 0.292, "formation_energy_eV_per_atom": -0.542, "structure_is_by_analogy": true}, {"formula": "Mn3Ir", "space_group": "Pm-3m", "share_of_atoms": 0.208, "formation_energy_eV_per_atom": -0.363, "structure_is_by_analogy": true}, {"formula": "TaMn", "space_group": "Pm-3m", "share_of_atoms": 0.062, "formation_energy_eV_per_atom": -0.131, "structure_is_by_analogy": true}], "energy_above_that_mixture_meV_per_atom": 0}, "notes_on_the_results": {"notes": ["With a gap as narrow as this crystal's, r²SCAN can put the wrong valley lowest, as it does in Ge.", "The formation energy is relative to bcc Ta, antiferromagnetic δ-Mn (lower in r²SCAN than its usual form), fcc Ir and fcc Al.", "This is the lowest state found from four collinear starts. With the two compared states relaxed and with the full k-points, the best magnetic state is antiferromagnetic, with moments of up to 3.1 μB, and lies 305 meV per Mn higher.", "The band gap is indirect, from Γ to X. The least direct gap lies at X."]}, "run_times": {"relaxation_and_ground_state": ["The learned potential PET-OMat, first guess at the structure, which DFT may not use (4 atoms): 7 s on 4 vCPUs (AMD EPYC).", "r²SCAN single point, 8 runs: from 5 s (4 atoms, 7×7×7 k-mesh, light settings) to 31 s (8 atoms, 720 k-points, spin-polarised) on 4 vCPUs (AMD EPYC), summing to 92 s.", "r²SCAN relaxation (4 atoms, 7×7×7 k-mesh, 4 steps): 6 s on 4 vCPUs (AMD EPYC).", "r²SCAN relaxation (8 atoms, 294 k-points, spin-polarised, 6 steps): 13 s on 16 vCPUs (AMD EPYC).", "r²SCAN single point, 2 runs (4 atoms, spin-polarised, light settings): 10 s (9×9×9 k-mesh) and 12 s (864 k-points) on 4 vCPUs (AMD EPYC).", "r²SCAN single point with band energies, 2 runs (4 atoms, 7×7×7 k-mesh): 4 s (bands at 6 k-points) and 6 s (bands at 84 k-points) on 4 vCPUs (AMD EPYC).", "r²SCAN+SOC single point with band energies (4 atoms, 6×6×6 k-mesh, bands at 8 k-points): 8 s on 4 vCPUs (AMD EPYC).", "Together these used 13 vCPU-minutes."]}}